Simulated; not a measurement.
{"material": "amorphous Si₀.₉Ti₀.₁O₁.₂₂N₀.₅₂ on 4H-SiC", "family": "amorphous insulators on GaN and silicon carbide", "design": {"channel": "4H-SiC", "host": "Si", "guest": "Ti", "share": 0.1, "nitrogen": 0.3}, "what": "one periodic stack of amorphous Si₀.₉Ti₀.₁O₁.₂₂N₀.₅₂ and 4H-SiC(0001), with two interfaces", "formula": "Ti4C120H24N24O56Si156", "method": "Quenched from the melt with the learned potential PET-MAD, and partly relaxed in r²SCAN with the channel's inner planes held. The barriers use this stack's line-up, HSE06 edges for the channel, and dielectric-dependent PBE0 edges for the vibrating glass. The channel is two mirrored halves, whose backs are capped with hydrogen and face each other across a gap.", "check_against_measurements": {"summary": "Barriers for holes were compared with 18 photoemission values from three groups, mostly of simple oxides on GaN. A change of insulator within one group's values was 0.63 eV off, against 1.03 eV for predicting no change, but among the metal oxides alone it was hardly better than predicting no change. Barriers for electrons failed the same check (1.6 eV off, no better than no change), and oxynitrides, the interface's own dipole and the other properties are unchecked.", "properties": {"barrier for holes": {"bar": "missed, with an error in a change of 0.63 eV, where 0.5 was allowed and predicting no change gives 1.03", "least_change_taken_as_resolved": "0.65 eV"}}, "failed": {"barrier for electrons": "an error in a change of 1.63 eV, against a bar of 0.50 and 1.60 for predicting no change"}}, "known_limit": "Against 12 measured cases on GaN and SiC, ten of this method's conduction edges were within about 0.8 eV, as often high as low. MgO's was about 3 eV too low, and that of an oxide of Al and Ti 1.5 eV too high. So a change in the barrier for electrons between insulators was no better than predicting none.", "caveats": ["By our own rule, a cell is partly crystallised if its cations' strongest Bragg peak is over half a perfect crystal's. Glassy ones have 0.15 to 0.4 of it, and some lie between.", "The hybrid's gaps of these glasses can miss those of real films by about 2 eV either way. Silica's is 9.9 eV against a measured 8.9 (Afanas'ev and Stesmans, 2000), and MgO's barriers on GaN are 2.3 eV for holes and 0.1 for electrons, against a measured 1.2 and 2.8 (Supardan and colleagues, 2019)."], "against_photoemission": "This very pair wasn't compared. In the check's SiO₂ on 4H-SiC, the insulator's conduction edge over the channel's valence edge is 0.13 eV above one group's measured value, and the barrier for holes is 0.88 eV above one group's measured value. Nitrogen moves the valence edge, and this design may miss by another amount.", "quench_ps": 13.8, "partly_crystallised": false, "strongest_bragg_peak_of_the_cations": 0.208, "barriers_ev": {"electrons": 1.822, "holes": 1.377}, "r2scan_gap_at_one_k_point_ev": 1.285, "largest_force_left_ev_angstrom": 0.064, "structure_from_learned_potential": {"lattice_angstrom": [[9.228, 5.328, 0.0], [-9.228, 5.328, 0.0], [0.0, 0.0, 44.43]], "sites_fractional": [["Si", 0.0041, 0.5087, 0.6164], ["Si", 0.1619, 0.8362, 0.6175], ["Si", 0.9975, 0.9949, 0.6171], ["Si", 0.1663, 0.3384, 0.6171], ["Si", 0.3292, 0.6759, 0.6168], ["Si", 0.3363, 0.1713, 0.6173], ["Si", 0.4979, 0.5043, 0.6154], ["Si", 0.6614, 0.838, 0.6178], ["Si", 0.4992, 0.0069, 0.6172], ["Si", 0.6694, 0.3371, 0.6171], ["Si", 0.8287, 0.6689, 0.6166], ["Si", 0.8399, 0.17, 0.6183], ["C", 0.1655, 0.6725, 0.6017], ["C", 0.3315, 0.0028, 0.6031], ["C", 0.1664, 0.169, 0.6044], ["C", 0.3308, 0.5056, 0.6032], ["C", 0.4974, 0.8393, 0.6028], ["C", 0.5015, 0.3376, 0.6025], ["C", 0.6638, 0.6715, 0.6028], ["C", 0.8328, 0.0015, 0.6036], ["C", 0.6704, 0.1693, 0.6037], ["C", 0.8336, 0.503, 0.6031], ["C", 0.997, 0.8324, 0.6015], ["C", 0.0003, 0.3381, 0.603], ["Si", 0.1664, 0.6679, 0.5598], ["Si", 0.3327, 0.0, 0.5604], ["Si", 0.1667, 0.1668, 0.5608], ["Si", 0.3325, 0.501, 0.5603], ["Si", 0.4994, 0.8346, 0.5603], ["Si", 0.5004, 0.3339, 0.5601], ["Si", 0.6665, 0.668, 0.5602], ["Si", 0.833, 1.0, 0.5607], ["Si", 0.6676, 0.1669, 0.5606], ["Si", 0.8334, 0.5005, 0.5603], ["Si", 0.9996, 0.8329, 0.5599], ["Si", 0.9998, 0.334, 0.5603], ["C", 0.1667, 0.5, 0.5461], ["C", 0.3333, 0.8333, 0.5461], ["C", 0.1667, 1.0, 0.5461], ["C", 0.3333, 0.3333, 0.5461], ["C", 0.5, 0.6667, 0.5461], ["C", 0.5, 0.1667, 0.5461], ["C", 0.6667, 0.5, 0.5461], ["C", 0.8333, 0.8333, 0.5461], ["C", 0.6667, 1.0, 0.5461], ["C", 0.8333, 0.3333, 0.5461], ["C", 0.0, 0.6667, 0.5461], ["C", 0.0, 0.1667, 0.5461], ["Si", 0.1667, 0.5, 0.5035], ["Si", 0.3333, 0.8333, 0.5035], ["Si", 0.1667, 1.0, 0.5035], ["Si", 0.3333, 0.3333, 0.5035], ["Si", 0.5, 0.6667, 0.5035], ["Si", 0.5, 0.1667, 0.5035], ["Si", 0.6667, 0.5, 0.5035], ["Si", 0.8333, 0.8333, 0.5035], ["Si", 0.6667, 1.0, 0.5035], ["Si", 0.8333, 0.3333, 0.5035], ["Si", 0.0, 0.6667, 0.5035], ["Si", 0.0, 0.1667, 0.5035], ["C", 0.1667, 0.6667, 0.4893], ["C", 0.3333, 0.0, 0.4893], ["C", 0.1667, 0.1667, 0.4893], ["C", 0.3333, 0.5, 0.4893], ["C", 0.5, 0.8333, 0.4893], ["C", 0.5, 0.3333, 0.4893], ["C", 0.6667, 0.6667, 0.4893], ["C", 0.8333, 0.0, 0.4893], ["C", 0.6667, 0.1667, 0.4893], ["C", 0.8333, 0.5, 0.4893], ["C", 0.0, 0.8333, 0.4893], ["C", 0.0, 0.3333, 0.4893], ["Si", 0.1667, 0.6667, 0.4468], ["Si", 0.3333, 0.0, 0.4468], ["Si", 0.1667, 0.1667, 0.4468], ["Si", 0.3333, 0.5, 0.4468], ["Si", 0.5, 0.8333, 0.4468], ["Si", 0.5, 0.3333, 0.4468], ["Si", 0.6667, 0.6667, 0.4468], ["Si", 0.8333, 0.0, 0.4468], ["Si", 0.6667, 0.1667, 0.4468], ["Si", 0.8333, 0.5, 0.4468], ["Si", 0.0, 0.8333, 0.4468], ["Si", 0.0, 0.3333, 0.4468], ["C", 1.0, 0.5, 0.4327], ["C", 0.1667, 0.8333, 0.4327], ["C", 0.0, 0.0, 0.4327], ["C", 0.1667, 0.3333, 0.4327], ["C", 0.3333, 0.6667, 0.4327], ["C", 0.3333, 0.1667, 0.4327], ["C", 0.5, 0.5, 0.4327], ["C", 0.6667, 0.8333, 0.4327], ["C", 0.5, 1.0, 0.4327], ["C", 0.6667, 0.3333, 0.4327], ["C", 0.8333, 0.6667, 0.4327], ["C", 0.8333, 0.1667, 0.4327], ["Si", 1.0, 0.5, 0.3901], ["Si", 0.1667, 0.8333, 0.3901], ["Si", 0.0, 0.0, 0.3901], ["Si", 0.1667, 0.3333, 0.3901], ["Si", 0.3333, 0.6667, 0.3901], ["Si", 0.3333, 0.1667, 0.3901], ["Si", 0.5, 0.5, 0.3901], ["Si", 0.6667, 0.8333, 0.3901], ["Si", 0.5, 1.0, 0.3901], ["Si", 0.6667, 0.3333, 0.3901], ["Si", 0.8333, 0.6667, 0.3901], ["Si", 0.8333, 0.1667, 0.3901], ["C", 0.1667, 0.6667, 0.3759], ["C", 0.3333, 0.0, 0.3759], ["C", 0.1667, 0.1667, 0.3759], ["C", 0.3333, 0.5, 0.3759], ["C", 0.5, 0.8333, 0.3759], ["C", 0.5, 0.3333, 0.3759], ["C", 0.6667, 0.6667, 0.3759], ["C", 0.8333, 0.0, 0.3759], ["C", 0.6667, 0.1667, 0.3759], ["C", 0.8333, 0.5, 0.3759], ["C", 0.0, 0.8333, 0.3759], ["C", 0.0, 0.3333, 0.3759], ["H", 0.1667, 0.6667, 0.3518], ["H", 0.3333, 0.0, 0.3518], ["H", 0.1667, 0.1667, 0.3518], ["H", 0.3333, 0.5, 0.3518], ["H", 0.5, 0.8333, 0.3518], ["H", 0.5, 0.3333, 0.3518], ["H", 0.6667, 0.6667, 0.3518], ["H", 0.8333, 0.0, 0.3518], ["H", 0.6667, 0.1667, 0.3518], ["H", 0.8333, 0.5, 0.3518], ["H", 0.0, 0.8333, 0.3518], ["H", 0.0, 0.3333, 0.3518], ["Si", 0.9999, 0.5032, 0.0004], ["Si", 0.17, 0.8439, 0.9975], ["Si", 0.998, 0.005, 0.9965], ["Si", 0.1695, 0.3374, 0.998], ["Si", 0.3273, 0.6633, 0.0011], ["Si", 0.3492, 0.168, 0.0023], ["Si", 0.4919, 0.4837, 0.9998], ["Si", 0.6603, 0.8287, 0.9983], ["Si", 0.5005, 0.0013, 0.0081], ["Si", 0.6723, 0.3386, 0.0015], ["Si", 0.8379, 0.6781, 0.9978], ["Si", 0.8374, 0.1692, 0.9999], ["C", 0.1651, 0.6725, 0.0131], ["C", 0.3334, 0.9978, 0.0164], ["C", 0.1725, 0.1688, 0.0111], ["C", 0.3337, 0.4994, 0.0141], ["C", 0.4974, 0.8318, 0.0139], ["C", 0.5072, 0.3343, 0.017], ["C", 0.6621, 0.6621, 0.0118], ["C", 0.8297, 0.9982, 0.0129], ["C", 0.6695, 0.1684, 0.0143], ["C", 0.836, 0.508, 0.0141], ["C", 0.0034, 0.8418, 0.0127], ["C", 0.003, 0.3359, 0.0146], ["Si", 0.1654, 0.6677, 0.0562], ["Si", 0.3322, 0.999, 0.0583], ["Si", 0.167, 0.1669, 0.0555], ["Si", 0.3327, 0.499, 0.0566], ["Si", 0.4997, 0.8324, 0.0575], ["Si", 0.5016, 0.3344, 0.058], ["Si", 0.6662, 0.6656, 0.0556], ["Si", 0.8332, 0.9993, 0.056], ["Si", 0.6678, 0.1675, 0.0576], ["Si", 0.8339, 0.5025, 0.0565], ["Si", 0.0006, 0.835, 0.0557], ["Si", 0.0012, 0.3338, 0.0566], ["C", 0.1667, 0.5, 0.0707], ["C", 0.3333, 0.8333, 0.0707], ["C", 0.1667, 1.0, 0.0707], ["C", 0.3333, 0.3333, 0.0707], ["C", 0.5, 0.6667, 0.0707], ["C", 0.5, 0.1667, 0.0707], ["C", 0.6667, 0.5, 0.0707], ["C", 0.8333, 0.8333, 0.0707], ["C", 0.6667, 1.0, 0.0707], ["C", 0.8333, 0.3333, 0.0707], ["C", 0.0, 0.6667, 0.0707], ["C", 0.0, 0.1667, 0.0707], ["Si", 0.1667, 0.5, 0.1133], ["Si", 0.3333, 0.8333, 0.1133], ["Si", 0.1667, 1.0, 0.1133], ["Si", 0.3333, 0.3333, 0.1133], ["Si", 0.5, 0.6667, 0.1133], ["Si", 0.5, 0.1667, 0.1133], ["Si", 0.6667, 0.5, 0.1133], ["Si", 0.8333, 0.8333, 0.1133], ["Si", 0.6667, 1.0, 0.1133], ["Si", 0.8333, 0.3333, 0.1133], ["Si", 0.0, 0.6667, 0.1133], ["Si", 0.0, 0.1667, 0.1133], ["C", 0.1667, 0.6667, 0.1275], ["C", 0.3333, 0.0, 0.1275], ["C", 0.1667, 0.1667, 0.1275], ["C", 0.3333, 0.5, 0.1275], ["C", 0.5, 0.8333, 0.1275], ["C", 0.5, 0.3333, 0.1275], ["C", 0.6667, 0.6667, 0.1275], ["C", 0.8333, 0.0, 0.1275], ["C", 0.6667, 0.1667, 0.1275], ["C", 0.8333, 0.5, 0.1275], ["C", 0.0, 0.8333, 0.1275], ["C", 0.0, 0.3333, 0.1275], ["Si", 0.1667, 0.6667, 0.17], ["Si", 0.3333, 0.0, 0.17], ["Si", 0.1667, 0.1667, 0.17], ["Si", 0.3333, 0.5, 0.17], ["Si", 0.5, 0.8333, 0.17], ["Si", 0.5, 0.3333, 0.17], ["Si", 0.6667, 0.6667, 0.17], ["Si", 0.8333, 0.0, 0.17], ["Si", 0.6667, 0.1667, 0.17], ["Si", 0.8333, 0.5, 0.17], ["Si", 0.0, 0.8333, 0.17], ["Si", 0.0, 0.3333, 0.17], ["C", 1.0, 0.5, 0.1841], ["C", 0.1667, 0.8333, 0.1841], ["C", 0.0, 0.0, 0.1841], ["C", 0.1667, 0.3333, 0.1841], ["C", 0.3333, 0.6667, 0.1841], ["C", 0.3333, 0.1667, 0.1841], ["C", 0.5, 0.5, 0.1841], ["C", 0.6667, 0.8333, 0.1841], ["C", 0.5, 1.0, 0.1841], ["C", 0.6667, 0.3333, 0.1841], ["C", 0.8333, 0.6667, 0.1841], ["C", 0.8333, 0.1667, 0.1841], ["Si", 1.0, 0.5, 0.2267], ["Si", 0.1667, 0.8333, 0.2267], ["Si", 0.0, 0.0, 0.2267], ["Si", 0.1667, 0.3333, 0.2267], ["Si", 0.3333, 0.6667, 0.2267], ["Si", 0.3333, 0.1667, 0.2267], ["Si", 0.5, 0.5, 0.2267], ["Si", 0.6667, 0.8333, 0.2267], ["Si", 0.5, 1.0, 0.2267], ["Si", 0.6667, 0.3333, 0.2267], ["Si", 0.8333, 0.6667, 0.2267], ["Si", 0.8333, 0.1667, 0.2267], ["C", 0.1667, 0.6667, 0.2409], ["C", 0.3333, 0.0, 0.2409], ["C", 0.1667, 0.1667, 0.2409], ["C", 0.3333, 0.5, 0.2409], ["C", 0.5, 0.8333, 0.2409], ["C", 0.5, 0.3333, 0.2409], ["C", 0.6667, 0.6667, 0.2409], ["C", 0.8333, 0.0, 0.2409], ["C", 0.6667, 0.1667, 0.2409], ["C", 0.8333, 0.5, 0.2409], ["C", 0.0, 0.8333, 0.2409], ["C", 0.0, 0.3333, 0.2409], ["H", 0.1667, 0.6667, 0.265], ["H", 0.3333, 0.0, 0.265], ["H", 0.1667, 0.1667, 0.265], ["H", 0.3333, 0.5, 0.265], ["H", 0.5, 0.8333, 0.265], ["H", 0.5, 0.3333, 0.265], ["H", 0.6667, 0.6667, 0.265], ["H", 0.8333, 0.0, 0.265], ["H", 0.6667, 0.1667, 0.265], ["H", 0.8333, 0.5, 0.265], ["H", 0.0, 0.8333, 0.265], ["H", 0.0, 0.3333, 0.265], ["O", 0.873, 0.1752, 0.6554], ["O", 0.0885, 0.9929, 0.8117], ["O", 0.3457, 0.3035, 0.7236], ["Si", 0.9018, 0.3522, 0.7266], ["N", 0.0386, 0.875, 0.9121], ["N", 0.2649, 0.7175, 0.8673], ["Ti", 0.485, 0.8095, 0.6815], ["Si", 0.9061, 0.8489, 0.9352], ["N", 0.8006, 0.4246, 0.7257], ["Si", 0.5288, 0.5627, 0.6855], ["Ti", 0.7744, 0.5018, 0.6806], ["N", 0.9728, 0.0169, 0.9576], ["Si", 0.905, 0.2878, 0.8889], ["Si", 0.0398, 0.3132, 0.7796], ["N", 0.1628, 0.3436, 0.9582], ["O", 0.9901, 0.1696, 0.7992], ["O", 0.4248, 0.3378, 0.8638], ["Si", 0.2769, 0.517, 0.9408], ["Ti", 0.6691, 0.2913, 0.7831], ["Si", 0.5694, 0.3743, 0.8819], ["N", 0.4967, 0.1845, 0.7083], ["O", 0.3286, 0.6974, 0.7634], ["O", 0.1863, 0.5387, 0.9146], ["Si", 0.4171, 0.2707, 0.9431], ["O", 0.0113, 0.4339, 0.8702], ["Si", 0.2344, 0.7411, 0.7405], ["O", 0.3319, 0.9452, 0.9092], ["N", 0.1898, 0.371, 0.7581], ["O", 0.635, 0.8419, 0.6539], ["O", 0.0707, 0.6849, 0.8198], ["O", 0.5853, 0.9082, 0.7744], ["Si", 0.3984, 0.8631, 0.89], ["O", 0.2375, 0.7035, 0.7046], ["Si", 0.7004, 0.8602, 0.7615], ["O", 0.5998, 0.245, 0.8723], ["O", 0.9923, 0.9656, 0.653], ["O", 0.7002, 0.6301, 0.8079], ["O", 0.5377, 0.9538, 0.7108], ["O", 0.6328, 0.1867, 0.8182], ["O", 0.9514, 0.8737, 0.7044], ["O", 0.2506, 0.4373, 0.8681], ["O", 0.4998, 0.03, 0.6549], ["O", 0.6947, 0.8878, 0.8274], ["O", 0.6977, 0.3395, 0.965], ["O", 0.0225, 0.5282, 0.6535], ["Si", 0.0089, 0.0349, 0.7864], ["Si", 0.9577, 0.0063, 0.722], ["Si", 0.5434, 0.8018, 0.8451], ["N", 0.977, 0.6598, 0.6978], ["O", 0.6275, 0.8134, 0.9624], ["N", 0.8534, 0.1958, 0.9615], ["Si", 0.6331, 0.1352, 0.853], ["O", 0.9798, 0.4899, 0.9636], ["Si", 0.1245, 0.6752, 0.6754], ["O", 0.1431, 0.1422, 0.8592], ["N", 0.1008, 0.4646, 0.8015], ["O", 0.317, 0.9185, 0.742], ["O", 0.9943, 0.3681, 0.698], ["O", 0.4215, 0.1646, 0.9696], ["O", 0.7898, 0.9549, 0.7321], ["N", 0.48, 0.6654, 0.7021], ["Si", 0.5058, 0.1798, 0.6696], ["Si", 0.2202, 0.799, 0.8369], ["O", 0.158, 0.3404, 0.6543], ["O", 0.4871, 0.5058, 0.652], ["Si", 0.7843, 0.804, 0.8185], ["O", 0.8269, 0.6598, 0.7532], ["N", 0.8821, 0.8284, 0.8519], ["O", 0.1957, 0.8874, 0.962], ["O", 0.6005, 0.6805, 0.7594], ["Si", 0.9782, 0.8174, 0.672], ["O", 0.853, 0.717, 0.9619], ["Si", 0.9196, 0.6076, 0.7338], ["O", 0.2674, 0.1418, 0.9281], ["Si", 0.2709, 0.3112, 0.8523], ["N", 0.0824, 0.0714, 0.7516], ["N", 0.1368, 0.8228, 0.6565], ["O", 0.5816, 0.7046, 0.8678], ["Ti", 0.2974, 0.5057, 0.7944], ["N", 0.0643, 0.6377, 0.7563], ["O", 0.4449, 0.4094, 0.9659], ["Si", 0.1815, 0.2419, 0.7347], ["N", 0.8414, 0.8894, 0.7847], ["O", 0.2942, 0.3617, 0.8167], ["O", 0.4936, 0.8287, 0.914], ["O", 0.5767, 0.1372, 0.7584], ["N", 0.0541, 0.1709, 0.7046], ["Si", 0.1817, 0.5364, 0.878], ["N", 0.5753, 0.3974, 0.7648], ["Si", 0.0707, 0.969, 0.8485], ["Si", 0.7395, 0.7169, 0.8783], ["O", 0.7932, 0.173, 0.8651], ["O", 0.8973, 0.2714, 0.7571], ["O", 0.3393, 0.8747, 0.8085], ["O", 0.3098, 0.645, 0.9651], ["O", 0.5365, 0.351, 0.9178], ["Si", 0.4799, 0.0427, 0.7298], ["N", 0.8233, 0.6698, 0.6554], ["O", 0.9833, 0.2133, 0.9086], ["O", 0.1889, 0.9155, 0.8536], ["O", 0.6976, 0.5444, 0.8775], ["N", 0.6101, 0.4856, 0.7032], ["Si", 0.0193, 0.2541, 0.6763], ["N", 0.7448, 0.7845, 0.914], ["O", 0.8458, 0.4556, 0.793], ["N", 0.4266, 0.6891, 0.8166], ["O", 0.3645, 0.1785, 0.654], ["N", 0.6636, 0.3281, 0.6561], ["N", 0.52, 0.9474, 0.8603], ["Si", 0.0202, 0.5645, 0.7936], ["Si", 0.5131, 0.3405, 0.727], ["Si", 0.6734, 0.5849, 0.7716], ["O", 0.8287, 0.3414, 0.9139], ["Si", 0.2028, 0.9594, 0.9269], ["O", 0.4434, 0.5774, 0.9278], ["Si", 0.4286, 0.8083, 0.7908], ["Si", 0.8391, 0.344, 0.9497], ["O", 0.3148, 0.7002, 0.6533], ["Si", 0.9988, 0.1863, 0.9444], ["Si", 0.5767, 0.7484, 0.928]]}, "structure_after_r2scan": {"lattice_angstrom": [[9.228, 5.328, 0.0], [-9.228, 5.328, 0.0], [0.0, 0.0, 44.43]], "sites_fractional": [["Si", 0.004, 0.5048, 0.6162], ["Si", 0.1625, 0.8334, 0.6171], ["Si", 0.9972, 0.9909, 0.6171], ["Si", 0.1665, 0.3344, 0.6169], ["Si", 0.3285, 0.6717, 0.6164], ["Si", 0.3364, 0.1683, 0.6173], ["Si", 0.498, 0.5008, 0.6154], ["Si", 0.6603, 0.8339, 0.6177], ["Si", 0.4992, 0.0037, 0.6169], ["Si", 0.6691, 0.3332, 0.6168], ["Si", 0.8285, 0.665, 0.6165], ["Si", 0.8405, 0.1668, 0.6182], ["C", 0.1654, 0.6694, 0.6015], ["C", 0.3317, 0.0004, 0.6029], ["C", 0.1661, 0.1655, 0.6044], ["C", 0.3311, 0.5025, 0.6032], ["C", 0.4969, 0.836, 0.6027], ["C", 0.5011, 0.3347, 0.6023], ["C", 0.6637, 0.6684, 0.6027], ["C", 0.8324, 0.998, 0.6038], ["C", 0.6708, 0.1663, 0.6036], ["C", 0.8337, 0.4998, 0.603], ["C", 0.997, 0.8295, 0.6014], ["C", 0.0008, 0.3352, 0.6029], ["Si", 0.1664, 0.6674, 0.5598], ["Si", 0.3326, 0.9996, 0.5604], ["Si", 0.1667, 0.1661, 0.5609], ["Si", 0.3325, 0.5005, 0.5603], ["Si", 0.4993, 0.834, 0.5602], ["Si", 0.5003, 0.3334, 0.5601], ["Si", 0.6665, 0.6674, 0.5603], ["Si", 0.8328, 0.9993, 0.5608], ["Si", 0.6679, 0.1663, 0.5606], ["Si", 0.8334, 0.4999, 0.5603], ["Si", 0.9994, 0.8323, 0.5598], ["Si", 0.9998, 0.3335, 0.5603], ["C", 0.1667, 0.5, 0.5461], ["C", 0.3333, 0.8333, 0.5461], ["C", 0.1667, 1.0, 0.5461], ["C", 0.3333, 0.3333, 0.5461], ["C", 0.5, 0.6667, 0.5461], ["C", 0.5, 0.1667, 0.5461], ["C", 0.6667, 0.5, 0.5461], ["C", 0.8333, 0.8333, 0.5461], ["C", 0.6667, 1.0, 0.5461], ["C", 0.8333, 0.3333, 0.5461], ["C", 0.0, 0.6667, 0.5461], ["C", 0.0, 0.1667, 0.5461], ["Si", 0.1667, 0.5, 0.5035], ["Si", 0.3333, 0.8333, 0.5035], ["Si", 0.1667, 1.0, 0.5035], ["Si", 0.3333, 0.3333, 0.5035], ["Si", 0.5, 0.6667, 0.5035], ["Si", 0.5, 0.1667, 0.5035], ["Si", 0.6667, 0.5, 0.5035], ["Si", 0.8333, 0.8333, 0.5035], ["Si", 0.6667, 1.0, 0.5035], ["Si", 0.8333, 0.3333, 0.5035], ["Si", 0.0, 0.6667, 0.5035], ["Si", 0.0, 0.1667, 0.5035], ["C", 0.1667, 0.6667, 0.4893], ["C", 0.3333, 0.0, 0.4893], ["C", 0.1667, 0.1667, 0.4893], ["C", 0.3333, 0.5, 0.4893], ["C", 0.5, 0.8333, 0.4893], ["C", 0.5, 0.3333, 0.4893], ["C", 0.6667, 0.6667, 0.4893], ["C", 0.8333, 0.0, 0.4893], ["C", 0.6667, 0.1667, 0.4893], ["C", 0.8333, 0.5, 0.4893], ["C", 0.0, 0.8333, 0.4893], ["C", 0.0, 0.3333, 0.4893], ["Si", 0.1667, 0.6667, 0.4468], ["Si", 0.3333, 0.0, 0.4468], ["Si", 0.1667, 0.1667, 0.4468], ["Si", 0.3333, 0.5, 0.4468], ["Si", 0.5, 0.8333, 0.4468], ["Si", 0.5, 0.3333, 0.4468], ["Si", 0.6667, 0.6667, 0.4468], ["Si", 0.8333, 0.0, 0.4468], ["Si", 0.6667, 0.1667, 0.4468], ["Si", 0.8333, 0.5, 0.4468], ["Si", 0.0, 0.8333, 0.4468], ["Si", 0.0, 0.3333, 0.4468], ["C", 1.0, 0.5, 0.4327], ["C", 0.1667, 0.8333, 0.4327], ["C", 0.0, 0.0, 0.4327], ["C", 0.1667, 0.3333, 0.4327], ["C", 0.3333, 0.6667, 0.4327], ["C", 0.3333, 0.1667, 0.4327], ["C", 0.5, 0.5, 0.4327], ["C", 0.6667, 0.8333, 0.4327], ["C", 0.5, 1.0, 0.4327], ["C", 0.6667, 0.3333, 0.4327], ["C", 0.8333, 0.6667, 0.4327], ["C", 0.8333, 0.1667, 0.4327], ["Si", 1.0, 0.5, 0.3901], ["Si", 0.1667, 0.8333, 0.3901], ["Si", 0.0, 0.0, 0.3901], ["Si", 0.1667, 0.3333, 0.3901], ["Si", 0.3333, 0.6667, 0.3901], ["Si", 0.3333, 0.1667, 0.3901], ["Si", 0.5, 0.5, 0.3901], ["Si", 0.6667, 0.8333, 0.3901], ["Si", 0.5, 1.0, 0.3901], ["Si", 0.6667, 0.3333, 0.3901], ["Si", 0.8333, 0.6667, 0.3901], ["Si", 0.8333, 0.1667, 0.3901], ["C", 0.1667, 0.6667, 0.3759], ["C", 0.3333, 0.0, 0.3759], ["C", 0.1667, 0.1667, 0.3759], ["C", 0.3333, 0.5, 0.3759], ["C", 0.5, 0.8333, 0.3759], ["C", 0.5, 0.3333, 0.3759], ["C", 0.6667, 0.6667, 0.3759], ["C", 0.8333, 0.0, 0.3759], ["C", 0.6667, 0.1667, 0.3759], ["C", 0.8333, 0.5, 0.3759], ["C", 0.0, 0.8333, 0.3759], ["C", 0.0, 0.3333, 0.3759], ["H", 0.1667, 0.6667, 0.3518], ["H", 0.3333, 0.0, 0.3518], ["H", 0.1667, 0.1667, 0.3518], ["H", 0.3333, 0.5, 0.3518], ["H", 0.5, 0.8333, 0.3518], ["H", 0.5, 0.3333, 0.3518], ["H", 0.6667, 0.6667, 0.3518], ["H", 0.8333, 0.0, 0.3518], ["H", 0.6667, 0.1667, 0.3518], ["H", 0.8333, 0.5, 0.3518], ["H", 0.0, 0.8333, 0.3518], ["H", 0.0, 0.3333, 0.3518], ["Si", 0.999, 0.5005, 0.0001], ["Si", 0.1698, 0.8408, 0.9977], ["Si", 0.9969, 0.0014, 0.9964], ["Si", 0.1687, 0.3343, 0.998], ["Si", 0.3267, 0.6604, 0.0007], ["Si", 0.3483, 0.1653, 0.0022], ["Si", 0.4915, 0.4809, 0.9996], ["Si", 0.6598, 0.8261, 0.998], ["Si", 0.4992, 0.9996, 0.0075], ["Si", 0.6716, 0.3358, 0.0012], ["Si", 0.8374, 0.6749, 0.9979], ["Si", 0.8364, 0.1664, 0.9999], ["C", 0.1649, 0.6696, 0.013], ["C", 0.3323, 0.9952, 0.0166], ["C", 0.1715, 0.166, 0.0112], ["C", 0.3335, 0.4972, 0.014], ["C", 0.4966, 0.83, 0.0135], ["C", 0.5068, 0.3322, 0.017], ["C", 0.6616, 0.6599, 0.0117], ["C", 0.829, 0.9955, 0.0129], ["C", 0.6688, 0.166, 0.0144], ["C", 0.8355, 0.5058, 0.014], ["C", 0.0029, 0.8388, 0.0128], ["C", 0.0024, 0.3337, 0.0146], ["Si", 0.1652, 0.6671, 0.0561], ["Si", 0.332, 0.9986, 0.0582], ["Si", 0.167, 0.1664, 0.0554], ["Si", 0.3327, 0.4985, 0.0564], ["Si", 0.4994, 0.8324, 0.0572], ["Si", 0.5018, 0.3342, 0.0579], ["Si", 0.6658, 0.6648, 0.0555], ["Si", 0.8328, 0.9987, 0.0558], ["Si", 0.6675, 0.1669, 0.0575], ["Si", 0.8337, 0.5022, 0.0563], ["Si", 0.0006, 0.8345, 0.0556], ["Si", 0.0012, 0.3336, 0.0565], ["C", 0.1667, 0.5, 0.0707], ["C", 0.3333, 0.8333, 0.0707], ["C", 0.1667, 1.0, 0.0707], ["C", 0.3333, 0.3333, 0.0707], ["C", 0.5, 0.6667, 0.0707], ["C", 0.5, 0.1667, 0.0707], ["C", 0.6667, 0.5, 0.0707], ["C", 0.8333, 0.8333, 0.0707], ["C", 0.6667, 1.0, 0.0707], ["C", 0.8333, 0.3333, 0.0707], ["C", 0.0, 0.6667, 0.0707], ["C", 0.0, 0.1667, 0.0707], ["Si", 0.1667, 0.5, 0.1133], ["Si", 0.3333, 0.8333, 0.1133], ["Si", 0.1667, 1.0, 0.1133], ["Si", 0.3333, 0.3333, 0.1133], ["Si", 0.5, 0.6667, 0.1133], ["Si", 0.5, 0.1667, 0.1133], ["Si", 0.6667, 0.5, 0.1133], ["Si", 0.8333, 0.8333, 0.1133], ["Si", 0.6667, 1.0, 0.1133], ["Si", 0.8333, 0.3333, 0.1133], ["Si", 0.0, 0.6667, 0.1133], ["Si", 0.0, 0.1667, 0.1133], ["C", 0.1667, 0.6667, 0.1275], ["C", 0.3333, 0.0, 0.1275], ["C", 0.1667, 0.1667, 0.1275], ["C", 0.3333, 0.5, 0.1275], ["C", 0.5, 0.8333, 0.1275], ["C", 0.5, 0.3333, 0.1275], ["C", 0.6667, 0.6667, 0.1275], ["C", 0.8333, 0.0, 0.1275], ["C", 0.6667, 0.1667, 0.1275], ["C", 0.8333, 0.5, 0.1275], ["C", 0.0, 0.8333, 0.1275], ["C", 0.0, 0.3333, 0.1275], ["Si", 0.1667, 0.6667, 0.17], ["Si", 0.3333, 0.0, 0.17], ["Si", 0.1667, 0.1667, 0.17], ["Si", 0.3333, 0.5, 0.17], ["Si", 0.5, 0.8333, 0.17], ["Si", 0.5, 0.3333, 0.17], ["Si", 0.6667, 0.6667, 0.17], ["Si", 0.8333, 0.0, 0.17], ["Si", 0.6667, 0.1667, 0.17], ["Si", 0.8333, 0.5, 0.17], ["Si", 0.0, 0.8333, 0.17], ["Si", 0.0, 0.3333, 0.17], ["C", 1.0, 0.5, 0.1841], ["C", 0.1667, 0.8333, 0.1841], ["C", 0.0, 0.0, 0.1841], ["C", 0.1667, 0.3333, 0.1841], ["C", 0.3333, 0.6667, 0.1841], ["C", 0.3333, 0.1667, 0.1841], ["C", 0.5, 0.5, 0.1841], ["C", 0.6667, 0.8333, 0.1841], ["C", 0.5, 1.0, 0.1841], ["C", 0.6667, 0.3333, 0.1841], ["C", 0.8333, 0.6667, 0.1841], ["C", 0.8333, 0.1667, 0.1841], ["Si", 1.0, 0.5, 0.2267], ["Si", 0.1667, 0.8333, 0.2267], ["Si", 0.0, 0.0, 0.2267], ["Si", 0.1667, 0.3333, 0.2267], ["Si", 0.3333, 0.6667, 0.2267], ["Si", 0.3333, 0.1667, 0.2267], ["Si", 0.5, 0.5, 0.2267], ["Si", 0.6667, 0.8333, 0.2267], ["Si", 0.5, 1.0, 0.2267], ["Si", 0.6667, 0.3333, 0.2267], ["Si", 0.8333, 0.6667, 0.2267], ["Si", 0.8333, 0.1667, 0.2267], ["C", 0.1667, 0.6667, 0.2409], ["C", 0.3333, 0.0, 0.2409], ["C", 0.1667, 0.1667, 0.2409], ["C", 0.3333, 0.5, 0.2409], ["C", 0.5, 0.8333, 0.2409], ["C", 0.5, 0.3333, 0.2409], ["C", 0.6667, 0.6667, 0.2409], ["C", 0.8333, 0.0, 0.2409], ["C", 0.6667, 0.1667, 0.2409], ["C", 0.8333, 0.5, 0.2409], ["C", 0.0, 0.8333, 0.2409], ["C", 0.0, 0.3333, 0.2409], ["H", 0.1667, 0.6667, 0.265], ["H", 0.3333, 0.0, 0.265], ["H", 0.1667, 0.1667, 0.265], ["H", 0.3333, 0.5, 0.265], ["H", 0.5, 0.8333, 0.265], ["H", 0.5, 0.3333, 0.265], ["H", 0.6667, 0.6667, 0.265], ["H", 0.8333, 0.0, 0.265], ["H", 0.6667, 0.1667, 0.265], ["H", 0.8333, 0.5, 0.265], ["H", 0.0, 0.8333, 0.265], ["H", 0.0, 0.3333, 0.265], ["O", 0.8762, 0.1707, 0.6552], ["O", 0.0881, 0.9786, 0.8114], ["O", 0.3475, 0.2901, 0.7229], ["Si", 0.907, 0.345, 0.7259], ["N", 0.0388, 0.8675, 0.9124], ["N", 0.2657, 0.7051, 0.8668], ["Ti", 0.4826, 0.7963, 0.6815], ["Si", 0.9064, 0.843, 0.9352], ["N", 0.8074, 0.4188, 0.7237], ["Si", 0.5276, 0.5504, 0.6858], ["Ti", 0.7768, 0.4935, 0.6801], ["N", 0.973, 0.0125, 0.9574], ["Si", 0.904, 0.2785, 0.8888], ["Si", 0.0422, 0.3004, 0.779], ["N", 0.1623, 0.3379, 0.9581], ["O", 0.9915, 0.1569, 0.7986], ["O", 0.4241, 0.3256, 0.8643], ["Si", 0.2766, 0.5104, 0.9408], ["Ti", 0.6696, 0.2803, 0.7833], ["Si", 0.5698, 0.3637, 0.8821], ["N", 0.5003, 0.174, 0.708], ["O", 0.3306, 0.6845, 0.7629], ["O", 0.186, 0.5292, 0.9143], ["Si", 0.4182, 0.2642, 0.9432], ["O", 0.0107, 0.423, 0.8697], ["Si", 0.2387, 0.7323, 0.7403], ["O", 0.3305, 0.9343, 0.909], ["N", 0.1935, 0.3574, 0.7581], ["O", 0.631, 0.832, 0.6539], ["O", 0.0705, 0.6712, 0.8193], ["O", 0.5849, 0.8947, 0.7741], ["Si", 0.3972, 0.8525, 0.8896], ["O", 0.242, 0.6982, 0.7042], ["Si", 0.7009, 0.8482, 0.7612], ["O", 0.5992, 0.2334, 0.8727], ["O", 0.9922, 0.9581, 0.6529], ["O", 0.701, 0.6173, 0.8073], ["O", 0.5398, 0.9423, 0.7103], ["O", 0.6327, 0.1749, 0.8184], ["O", 0.9484, 0.8639, 0.704], ["O", 0.2479, 0.4223, 0.8685], ["O", 0.4994, 0.0245, 0.6545], ["O", 0.6924, 0.8726, 0.827], ["O", 0.6983, 0.3356, 0.9648], ["O", 0.0227, 0.5225, 0.6533], ["Si", 0.0094, 0.0216, 0.786], ["Si", 0.9581, 0.9968, 0.7218], ["Si", 0.5416, 0.7888, 0.8449], ["N", 0.9833, 0.6574, 0.6972], ["O", 0.6278, 0.8096, 0.9622], ["N", 0.8536, 0.1921, 0.9615], ["Si", 0.6318, 0.1234, 0.8532], ["O", 0.9788, 0.4861, 0.9634], ["Si", 0.1301, 0.6714, 0.6746], ["O", 0.1431, 0.1287, 0.859], ["N", 0.1031, 0.4525, 0.8005], ["O", 0.3234, 0.91, 0.7424], ["O", 0.0037, 0.3624, 0.6979], ["O", 0.4229, 0.1596, 0.9698], ["O", 0.7905, 0.9455, 0.7321], ["N", 0.4744, 0.6503, 0.702], ["Si", 0.5062, 0.1732, 0.6693], ["Si", 0.2196, 0.7855, 0.8363], ["O", 0.1606, 0.3345, 0.654], ["O", 0.4896, 0.4989, 0.652], ["Si", 0.7838, 0.7906, 0.8181], ["O", 0.829, 0.6482, 0.7525], ["N", 0.8815, 0.8164, 0.8517], ["O", 0.1974, 0.8831, 0.9622], ["O", 0.6029, 0.6689, 0.7588], ["Si", 0.9801, 0.8095, 0.6719], ["O", 0.8532, 0.7123, 0.9621], ["Si", 0.9254, 0.6008, 0.7331], ["O", 0.2697, 0.1345, 0.928], ["Si", 0.2703, 0.2981, 0.8524], ["N", 0.083, 0.0591, 0.7512], ["N", 0.1383, 0.8174, 0.6559], ["O", 0.5806, 0.6925, 0.8679], ["Ti", 0.3, 0.4923, 0.7941], ["N", 0.0684, 0.6286, 0.7558], ["O", 0.443, 0.4024, 0.9658], ["Si", 0.184, 0.2296, 0.7343], ["N", 0.8416, 0.8766, 0.7845], ["O", 0.2955, 0.3491, 0.817], ["O", 0.4944, 0.8218, 0.9138], ["O", 0.5865, 0.1293, 0.7578], ["N", 0.0567, 0.1605, 0.7041], ["Si", 0.1811, 0.5243, 0.8778], ["N", 0.5786, 0.3863, 0.7641], ["Si", 0.0703, 0.9556, 0.8481], ["Si", 0.7395, 0.7063, 0.8783], ["O", 0.7917, 0.161, 0.8655], ["O", 0.9028, 0.2629, 0.7561], ["O", 0.3386, 0.8612, 0.8081], ["O", 0.3075, 0.6388, 0.9648], ["O", 0.5382, 0.3429, 0.918], ["Si", 0.4857, 0.0333, 0.7295], ["N", 0.8252, 0.6619, 0.6554], ["O", 0.9821, 0.2048, 0.9087], ["O", 0.1881, 0.9016, 0.8533], ["O", 0.6978, 0.5335, 0.8774], ["N", 0.611, 0.4742, 0.7028], ["Si", 0.023, 0.2466, 0.6761], ["N", 0.7449, 0.7762, 0.9139], ["O", 0.8481, 0.443, 0.7917], ["N", 0.4251, 0.6754, 0.8163], ["O", 0.3656, 0.1738, 0.6539], ["N", 0.664, 0.322, 0.6557], ["N", 0.5186, 0.9358, 0.8599], ["Si", 0.0228, 0.5524, 0.7928], ["Si", 0.5157, 0.3294, 0.7267], ["Si", 0.6761, 0.5734, 0.7709], ["O", 0.8295, 0.3349, 0.9137], ["Si", 0.2036, 0.9517, 0.9268], ["O", 0.4437, 0.5714, 0.928], ["Si", 0.4284, 0.795, 0.7904], ["Si", 0.8392, 0.3396, 0.9495], ["O", 0.3123, 0.6934, 0.6531], ["Si", 0.9983, 0.1812, 0.9445], ["Si", 0.5775, 0.7419, 0.9279]]}, "definitions": "The barrier for holes is the channel's valence edge less the insulator's, and that for electrons is the insulator's conduction edge less the channel's. By our own rule, the glass's valence edge passes over one filled level for every 20 anions, which in oxides usually puts it 0.2 to 0.7 eV under the highest, and with nitrogen can put it further. Its conduction edge passes over up to as many empty levels that are spread over fewer than ten atoms.", "run_times": ["r²SCAN and HSE06 on the channel's crystal (8 atoms): 8 s on 16 vCPUs (Intel Xeon).", "melt, quench and vibrations of the glass with PET-MAD, 6 runs (115 atoms): 1,601 to 1,998 s each on 4 vCPUs (Intel Xeon).", "r²SCAN relaxation of the glass in the DFT code, 6 runs (115 atoms): 264 to 386 s each on 16 vCPUs (Intel Xeon).", "levels of the glass in the DFT code, once with HSE06 and twice with dielectric-dependent PBE0, 6 runs (115 atoms): 275 to 444 s each on 16 vCPUs (Intel Xeon).", "melt and quench of the insulator on the channel with PET-MAD, 10 runs (288 atoms): 692 to 4,522 s each on 16 vCPUs (AMD EPYC, Intel Xeon).", "r²SCAN relaxation of the stack in the DFT code, 10 runs (384 atoms): 198 to 765 s each on 16 vCPUs (Intel Xeon)."]}